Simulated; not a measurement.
{"formula": "SrMg11", "space_group": "I4_1/amd", "property": "orbital make-up of the electronic states", "method": {"name": "r²SCAN, with Löwdin's projections of the states", "program": "our DFT code", "known_error": "In our tests on 61 crystals, our DFT code and VASP agreed within 0.05 eV on a centre and 1 point on a share nine times in ten, but another choice of orbitals often changes a share by 10 to 60% of itself, and typically moves a centre by 0.1 eV, or by 0.3 for an early metal's d and 0.7 for a metal's p."}, "notes": ["Our DFT code projects the states on free atoms' orbitals, made orthogonal by Löwdin's method, and our own script averages over energy, so counts and shares are approximate.", "Densities of states are of both spins, and are converged to about 5%, except beside narrow peaks and in dips. Those at the Fermi level are averaged over about 0.1 eV, so beside a steep edge they take in its tail.", "The empty d shell of Sr is projected on for the shares, and not for the counts.", "The d shell of Sr is wide enough to take in part of the neighbours' states, so its weight at the Fermi level can be too high."], "caution": "Some of these results are doubtful; see the notes after them.", "structure": {"origin_choice": 2, "cell": {"a": 12.38, "c": 7.955}, "sites": [["Sr", "4a", 0, 0.75, 0.125], ["Mg", "4b", 0, 0.25, 0.375], ["Mg", "8d", 0, 0, 0.5], ["Mg", "32i", 0.1235, 0.045, 0.1817]], "relaxed_in": "r²SCAN", "starting_structure": "a calculated one from the Alexandria database"}, "values": {"states_at_the_fermi_level_per_eV_per_atom": 0.32, "mean_states_per_eV_per_atom_in_ranges_from_the_fermi_level": {"−1.5 to 0 eV": 0.45, "−0.3 to 0 eV": 0.35, "0 to 0.3 eV": 0.32, "0 to 1.5 eV": 0.42}, "shares_at_the_fermi_level_percent": {"Sr 4d": 20, "the rest": 80}, "states_at_the_fermi_level_per_eV_per_atom_of_its_element": {"Sr 4d": 0.75}}, "ground_state": {"method": "r²SCAN", "program": "our DFT code", "energy_above_hull_meV_per_atom": 11, "magnetic_order": "none"}, "notes_on_the_results": {"notes": ["This analysis names no shell of its elements.", "Within 1.5 eV of the Fermi level the density of states, per eV and atom and averaged over about 0.1 eV, is highest (0.57) at the upper end of that range. Within 1.5 eV of the Fermi level it is lowest (0.31) at +0.10 eV.", "The rest of the states lies in shells that aren't named, such as most elements' outer s, or in no orbital, as between the atoms. At the Fermi level it is so large that the named shells are a poor description. Most metals' empty p shells aren't projected on, so their neighbours' counts and shares take in part of that weight."]}, "run_times": {"this_property": ["Our DFT code, r²SCAN single point with density of states (24 atoms, 6×6×6 k-mesh, 10×10×10 k-mesh for the density of states): 49 s on 16 vCPUs (AMD EPYC)."]}}